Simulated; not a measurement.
{"property": "binding of a point defect to a dislocation", "host": "SiC", "host_structure": "zinc-blende", "dislocation": "90° Shockley partial", "burgers_vector": "1/6⟨112⟩, 1.78 Å long", "line": "⟨110⟩", "glide_plane": "{111}", "core": "Si core", "form": "glide set, with the double-period reconstruction", "defect": "interstitial O", "series": ["Interstitials at the 90° Shockley partial (Si core; double period) in 3C-SiC, by defect", "Interstitial O at the dislocations of 3C-SiC, by dislocation"], "definition": "The defect's energy in the perfect crystal less that at its best place found at the core, each over the same cell without it, so that a positive value means attraction. The defect is defined by the atoms added and removed, and may take any shape. The main value has the Fermi level at the middle of each method's own gap, and on each side the charge that HSE06 makes stable there, among those found. The cores' own bands keep their filling.", "cell": "A periodic cell of 576 atoms, 12.3 Å long along the line, has two straight dislocations of opposite sign, joined by a ribbon of intrinsic stacking fault. Each lies 15 Å from the nearest other, and the cell was strained to cancel its mean stress, except along the line. The two cores are chemically unlike. One dislocation takes the defect.", "method": "Plane-wave PAW DFT in our DFT code, at 0 K, with no vibrations or spin–orbit coupling. Every run has a cutoff of 330 eV (the middle of its fade, and below the program's default for many elements) and Gaussian smearing of 0.01 eV. r²SCAN relaxed the structures, at its own lattice. The values in HSE06 and a dielectric-dependent r²SCAN hybrid (15.3% exact exchange, which is 1/ε∞ in r²SCAN) are single points on those. Each supercell's energy follows our DFT code's search for lower electronic states, magnetic ones included. The reference is a perfect supercell of 576 atoms with the same length along the line. Forces are under 0.02 eV/Å, at the k-point (¼, ¼, ¼). Charged cells have Kumagai and Oba's correction, with r²SCAN's static permittivity (a mean of 9.8), and the two cells are aligned by the potential at the atoms farthest from the cores. A charge counts only where our own test finds its carriers bound to the defect, and not spread through the cell or along a core. A carrier that only a hybrid's own relaxation would trap is missed.", "search": "At the core the learned potential PET-MAD made 96 relaxations, from unlike hollows and other places and from random leaps. At each charge of the main search another learned potential relaxed 76 starts. In 88 more in all, the interstitial had changed places with a near atom. DFT relaxed 18 structures: the lowest of those, and at other charges its own lowest and some with a bond opened. The perfect crystal was searched likewise, with 15 in DFT.", "known_errors": "This kind of calculation missed its small check against measurements. In Si, r²SCAN binds neutral O 44% and neutral B 90% more strongly than measured, and neutral Au 53% more weakly, though measurements average over sites. A weaker check of sites, mostly against images of nitride alloys, passed with 9 of 10: in eight cases in GaN, AlN and diamond (four from one experiment) r²SCAN puts the solute on the observed side of the core, as its size alone would, and in GaN it picks the dislocation that gathers more Al, but not the one that gathers more Mg. Binding energies in other hosts, and the charge levels, are unchecked. In 15 repeats, a cell with 1.8 times the atoms changed r²SCAN's binding by 0.025 eV (3%) on average, and by up to 0.08 eV (20%) for a charged dopant in GaAs. In 5, a longer line changed it by 0.016 eV (1%) on average. In 29 random cases, two searches from different seeds, one twice as wide and neither with exchanges of atoms, gave main values within 0.05 eV in 25. For a vacancy and an interstitial in SiC they differed by 0.6 and 0.7 eV (19 and 66%). In 6 cases the energy at some charge differed by over 0.1 eV, so the other charges and the levels are less sure. On 67 bindings in 14 semiconductors, r²SCAN in VASP differed by 0.024 eV (2%) on average, and at most by 0.18 eV (43%), for Cu in InP. That leaves out five in which VASP ended in another spin state, and those in which it gave no value. In 58 tests of r²SCAN, PBEsol and RPBE on small cells, these settings gave forces within 0.5% of those at 600 eV with the default cores.", "charge": {"at_the_core": 0, "in_the_perfect_crystal": 0}, "binding_energy_eV": {"r²SCAN": 3.6, "HSE06": 3.46, "dielectric-dependent r²SCAN hybrid": 3.65}, "agreement": "All find attraction. They span 0.19 eV, or 5% of their mean size.", "by_charge": {"+2": {"r²SCAN at the core": "3 Si at 1.63–1.79 Å, 0.0 μB", "r²SCAN in the perfect crystal": "leaves holes in a band"}, "+1": {"r²SCAN at the core": "3 Si at 1.61–1.97 Å, 1.0 μB", "r²SCAN in the perfect crystal": "1 C + 2 Si at 1.40–1.75 Å, 1.0 μB", "binding_eV": {"r²SCAN": 4.0}}, "0": {"r²SCAN at the core": "2 Si at 1.58–1.64 Å, 0.0 μB", "r²SCAN in the perfect crystal": "1 C + 1 Si at 1.40–1.58 Å, 0.0 μB", "binding_eV": {"r²SCAN": 3.6, "HSE06": 3.46}}, "−1": {"r²SCAN at the core": "not calculated", "r²SCAN in the perfect crystal": "4 Si + 1 C at 1.78–2.16 Å, 1.0 μB, and metastable, as freeing carriers to a band gains 1.57 eV"}, "−2": {"r²SCAN at the core": "leaves electrons in a band", "r²SCAN in the perfect crystal": "4 Si at 1.79 Å, 0.0 μB, and metastable, as freeing carriers to a band gains 0.49 eV"}}, "charge_levels": {"about": "Transitions between the charges that count, in eV above the perfect crystal's valence edge, so with no shallow, hydrogen-like ones. HSE06 has only the charges that r²SCAN makes stable, or nearly so, in or near its gap, at the core or in the crystal. The core's are given only within the window in which the clean core stays neutral, as judged by the clean array's bands and by opening a bond to trap two carriers.", "r²SCAN": {"crystal's_gap": 1.72, "in_the_perfect_crystal": {"+1/0": 0.09}, "window": [0.52, 1.72], "at_the_core": {"+2/0": 0.69}, "binding_eV_with_the_Fermi_level_at_the_window's_ends": [3.94, 3.6]}, "HSE06": {"crystal's_gap": 2.23, "in_the_perfect_crystal": {"+1/0": 0.41}, "window": [0.64, 2.23], "at_the_core": {"+2/0": 1.06}, "binding_eV_with_the_Fermi_level_at_the_window's_ends": [4.31, 3.46]}}, "by_place": {"about": "r²SCAN's binding at each unlike place that it relaxed, with the charge 0 there and in the perfect crystal.", "columns": ["x from the core's middle (Å)", "y", "the clean site's volume (% over the crystal's)", "nearest atoms", "binding (eV)"], "rows": [[1.0, 0.3, 6.3, "2 Si at 1.58–1.64 Å", 3.6], [-1.6, 0.4, 3.5, "2 Si at 1.57–1.62 Å", 3.49], [1.0, 0.2, 3.1, "2 Si at 1.60–1.61 Å", 3.46], [-1.4, -1.6, 7.3, "1 C + 1 Si at 1.44–1.63 Å", 3.04]]}, "structures_in_r²SCAN": {"about": "Of the main states. Atoms are given in Å from the guest, with z along the line, and at the core y normal to {111}. The crystal's nearest neighbours are 1.89 Å apart. An interstitial's clean site is the six nearest atoms of the clean cell. A Löwdin charge depends on its basis, and suits only a comparison of the two places.", "clean_core": {"period_ang": 6.16, "in_6.16_ang_of_line": {"rings_of_3_4_5_or_7_atoms": {"5": 4, "7": 8}, "atoms_without_their_four_usual_neighbours": {"Si bonded to 3 C and 1 Si": 4}}, "shortest_and_longest_bonds_ang": {"Si–C": [1.84, 2.04], "Si–Si": [2.34, 2.34]}, "least_and_greatest_bond_angle_deg": [94, 134]}, "at_the_core": {"ang_from_the_core's_middle": 1.1, "side": "level with its middle", "clean_site's_Voronoi_volume_percent_over_the_crystal's": 6.3, "electron's_potential_energy_at_the_clean_site_over_the_far_atoms'_eV": -0.02, "nearest_atoms": "2 Si at 1.58–1.64 Å", "host_atoms_that_moved_over_0.3_bonds": 0, "Lowdin_charge_e": -0.82, "moment_added_to_the_cell_muB": 0.0, "atoms": ["O 0.00 0.00 0.00", "Si 1.48 0.52 -0.16", "Si -1.19 0.47 1.03", "C -2.19 -0.28 -0.36", "C 2.07 -0.25 1.40", "Si -1.48 -2.09 -0.25", "C 2.00 -0.25 -1.74", "Si -1.70 0.52 -2.05", "C 1.35 2.35 -0.21", "C -0.68 -0.25 2.72", "C -1.32 2.31 1.27", "Si 1.58 -2.11 1.32", "C -0.36 -2.71 1.26", "Si 1.11 0.38 2.88", "Si 1.57 -2.12 -1.71", "C -0.36 -2.69 -1.72", "C -1.33 2.33 -1.79", "Si 0.44 2.93 1.32"]}, "in_the_perfect_crystal": {"nearest_atoms": "1 C + 1 Si at 1.40–1.58 Å", "host_atoms_that_moved_over_0.3_bonds": 0, "Lowdin_charge_e": -0.58, "moment_added_to_the_cell_muB": 0.0, "relaxation_volume_from_the_cell's_pressure_ang3": 10.3, "atoms": ["O 0.00 0.00 0.00", "C -0.25 1.31 -0.43", "Si -0.23 -1.51 -0.40", "Si 1.58 1.62 -0.42", "Si -1.16 1.62 1.16", "C 0.68 -1.90 1.19", "C -2.05 -1.79 -0.43", "C 0.65 -1.79 -1.99", "C 2.40 0.84 1.11", "C -0.24 0.84 2.64", "Si -1.16 1.55 -2.01", "Si 2.40 -1.09 1.12", "Si -0.23 -1.09 2.64", "C 2.40 0.83 -1.94", "C -2.88 0.83 1.11", "Si -2.88 -1.07 1.11", "Si 2.41 -1.07 -1.94"]}}, "run_times": ["r²SCAN relaxation of the host alone in the dipole's cell, with a search for lower electronic states, in our DFT code (576 atoms): 19 s on one H100.", "a search of a defect's sites and shapes, with the learned potential PET-MAD, 2 runs (576 atoms): 459 to 675 s each on 16 vCPUs (AMD EPYC).", "r²SCAN relaxation of the defect in the dipole's cell, with a search for lower electronic states, in our DFT code, 18 runs (577 atoms): 19 to 51 s each on one H100.", "relaxations with a learned potential, and not DFT, 14 runs (577 atoms): 7 to 27 s each on one shared H100.", "r²SCAN relaxation of the host after the guest has left, in the dipole's cell, with a search for lower electronic states, in our DFT code, 4 runs (576 atoms): 19 to 21 s each on one H100.", "HSE06 single point of the defect in the dipole's cell, with a search for lower electronic states, in our DFT code, 2 runs (577 atoms): 32 to 33 s each on one H100.", "HSE06 single point of the host alone in the dipole's cell, with a search for lower electronic states, in our DFT code (576 atoms): 29 s on one H100.", "r²SCAN relaxation of carriers that the clean core traps, in the dipole's cell, with a search for lower electronic states, in our DFT code, 2 runs (576 atoms): 20 to 21 s each on one H100.", "HSE06 single point of carriers that the clean core traps, in the dipole's cell, with a search for lower electronic states, in our DFT code (576 atoms): 29 s on one H100.", "dielectric-dependent r²SCAN hybrid single point of the defect in the dipole's cell, with a search for lower electronic states, in our DFT code (577 atoms): 40 s on one H100.", "dielectric-dependent r²SCAN hybrid single point of the host alone in the dipole's cell, with a search for lower electronic states, in our DFT code (576 atoms): 43 s on one H100.", "r²SCAN relaxation of the host alone in the perfect supercell, with a search for lower electronic states, in our DFT code (576 atoms): 245 s on 16 vCPUs (AMD EPYC).", "r²SCAN relaxation of the defect in the perfect supercell, with a search for lower electronic states, in our DFT code, 15 runs (577 atoms): 19 to 80 s each on one H100.", "HSE06 single point of the defect in the perfect supercell, with a search for lower electronic states, in our DFT code, 3 runs (577 atoms): 31 to 33 s each on one H100.", "HSE06 single point of the host alone in the perfect supercell, with a search for lower electronic states, in our DFT code (576 atoms): 29 s on one H200.", "dielectric-dependent r²SCAN hybrid single point of the defect in the perfect supercell, with a search for lower electronic states, in our DFT code (577 atoms): 41 s on one H100.", "dielectric-dependent r²SCAN hybrid single point of the host alone in the perfect supercell, with a search for lower electronic states, in our DFT code (576 atoms): 36 s on one H200."]}